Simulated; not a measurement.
{"property": "binding of a point defect to a dislocation", "host": "AlAs", "host_structure": "zinc-blende", "dislocation": "90° Shockley partial", "burgers_vector": "1/6⟨112⟩, 2.32 Å long", "line": "⟨110⟩", "glide_plane": "{111}", "core": "As core", "form": "glide set, with the double-period reconstruction", "defect": "As vacancy", "series": ["Substitutes for As, and its vacancy, at the 90° Shockley partial (As core; double period) in AlAs, by defect", "As vacancy at the dislocations of AlAs, by dislocation"], "definition": "The defect's energy in the perfect crystal less that at its best place found at the core, each over the same cell without it, so that a positive value means attraction. The defect is defined by the atoms added and removed, and may take any shape. The main value has the Fermi level at the middle of each method's own gap, and on each side the charge that HSE06 makes stable there, among those found. The cores' own bands keep their filling.", "cell": "A periodic cell of 576 atoms, 16.1 Å long along the line, has two straight dislocations of opposite sign, joined by a ribbon of intrinsic stacking fault. Each lies 20 Å from the nearest other, and the cell was strained to cancel its mean stress, except along the line. The two cores are chemically unlike, and can carry opposite charges, which shifts each one's electrostatic potential. One dislocation takes the defect.", "method": "Plane-wave PAW DFT in our DFT code, at 0 K, with no vibrations or spin–orbit coupling. Every run has a cutoff of 330 eV (the middle of its fade, and below the program's default for many elements), with our DFT code's larger frozen core for As, and Gaussian smearing of 0.01 eV. r²SCAN relaxed the structures, at its own lattice. The values in HSE06 and a dielectric-dependent r²SCAN hybrid (12.1% exact exchange, which is 1/ε∞ in r²SCAN) are single points on those. Each supercell's energy follows our DFT code's search for lower electronic states, magnetic ones included. The reference is a perfect supercell of 576 atoms with the same length along the line. Forces are under 0.02 eV/Å, at the k-point (¼, ¼, ¼). Charged cells have Kumagai and Oba's correction, with r²SCAN's static permittivity (a mean of 10.3), and the two cells are aligned by the potential at the atoms farthest from the cores. A charge counts only where our own test finds its carriers bound to the defect, and not spread through the cell or along a core. A carrier that only a hybrid's own relaxation would trap is missed.", "search": "At the core the learned potential PET-MAD made 64 relaxations, from unlike sites and from random leaps. At each charge of the main search another learned potential relaxed 44 starts. In 112 more in all, a neighbour had filled the vacancy. DFT relaxed 32 structures: the lowest of those and some sites picked for their strain or bonding, and at other charges its own lowest and some with a bond opened. The perfect crystal was searched likewise, with 27 in DFT.", "known_errors": "This kind of calculation missed its small check against measurements. In Si, r²SCAN binds neutral O 44% and neutral B 90% more strongly than measured, and neutral Au 53% more weakly, though measurements average over sites. A weaker check of sites, mostly against images of nitride alloys, passed with 9 of 10: in eight cases in GaN, AlN and diamond (four from one experiment) r²SCAN puts the solute on the observed side of the core, as its size alone would, and in GaN it picks the dislocation that gathers more Al, but not the one that gathers more Mg. Binding energies in other hosts, and the charge levels, are unchecked. In 15 repeats, a cell with 1.8 times the atoms changed r²SCAN's binding by 0.025 eV (3%) on average, and by up to 0.08 eV (20%) for a charged dopant in GaAs. In 5, a longer line changed it by 0.016 eV (1%) on average. In 29 random cases, two searches from different seeds, one twice as wide and neither with exchanges of atoms, gave main values within 0.05 eV in 25. For a vacancy and an interstitial in SiC they differed by 0.6 and 0.7 eV (19 and 66%). In 6 cases the energy at some charge differed by over 0.1 eV, so the other charges and the levels are less sure. On 67 bindings in 14 semiconductors, r²SCAN in VASP differed by 0.024 eV (2%) on average, and at most by 0.18 eV (43%), for Cu in InP. That leaves out five in which VASP ended in another spin state, and those in which it gave no value. In 58 tests of r²SCAN, PBEsol and RPBE on small cells, these settings gave forces within 0.5% of those at 600 eV with the default cores.", "doubts": ["A charged defect's binding here includes the electrostatic potential of a charged line, which depends on the distance to the other core, and in a real crystal on its screening."], "charge": {"at_the_core": -1, "in_the_perfect_crystal": 1}, "binding_energy_eV": {"r²SCAN": 2.56, "HSE06": 2.42, "dielectric-dependent r²SCAN hybrid": 2.52}, "agreement": "All find attraction. They span 0.14 eV, or 6% of their mean size.", "by_charge": {"+3": {"r²SCAN at the core": "changes the other dislocation's bonds, probably by passing carriers to it", "r²SCAN in the perfect crystal": "4 Al at 3.05–3.06 Å from the defect's middle, 0.0 μB"}, "+2": {"r²SCAN at the core": "not calculated", "r²SCAN in the perfect crystal": "4 Al at 2.73–2.76 Å from the defect's middle, 1.0 μB"}, "+1": {"r²SCAN at the core": "1 Al + 1 As at 2.18–2.29 Å from the defect's middle, 0.0 μB", "r²SCAN in the perfect crystal": "4 Al at 2.38–2.41 Å from the defect's middle, 0.0 μB", "binding_eV": {"r²SCAN": 1.39, "HSE06": 1.37}}, "0": {"r²SCAN at the core": "3 Al + 1 As at 2.08–2.69 Å from the defect's middle, 1.0 μB", "r²SCAN in the perfect crystal": "4 Al at 2.18–2.22 Å from the defect's middle, 1.0 μB", "binding_eV": {"r²SCAN": 2.04}}, "−1": {"r²SCAN at the core": "3 Al + 1 As at 2.03–2.35 Å from the defect's middle, 0.0 μB", "r²SCAN in the perfect crystal": "4 Al at 2.09 Å from the defect's middle, 0.0 μB", "binding_eV": {"r²SCAN": 2.93, "HSE06": 2.85}}, "−2": {"r²SCAN at the core": "3 Al + 1 As at 1.83–2.41 Å from the defect's middle, 1.0 μB, but not stable while the clean core is neutral, so the core itself may hold these carriers", "r²SCAN in the perfect crystal": "a central Al with 3 Al + 3 As at 2.66–2.94 Å, 1.0 μB, and metastable, as freeing carriers to a band gains 0.21 eV"}, "−3": {"r²SCAN at the core": "3 Al + 1 As at 2.01–2.61 Å from the defect's middle, 0.0 μB, but not stable while the clean core is neutral, so the core itself may hold these carriers", "r²SCAN in the perfect crystal": "1 Al + 3 As at 1.52–2.27 Å from the defect's middle, 0.0 μB, and metastable, as freeing carriers to a band gains 0.30 eV"}}, "charge_levels": {"about": "Transitions between the charges that count, in eV above the perfect crystal's valence edge, so with no shallow, hydrogen-like ones. HSE06 has only the charges that r²SCAN makes stable, or nearly so, in or near its gap, at the core or in the crystal. The core's are given only within the window in which the clean core stays neutral, as judged by the clean array's bands and by opening a bond to trap two carriers. Here it's narrowed by a deeper trap, which separate runs found by relaxing a guest's charged form without the guest.", "r²SCAN": {"crystal's_gap": 1.81, "in_the_perfect_crystal": {"+3/+1": 0.08, "+1/−1": 1.09}, "window": [0.78, 0.96], "at_the_core": "none found", "binding_eV_with_the_Fermi_level_at_the_window's_ends": [2.31, 2.67]}, "HSE06": {"crystal's_gap": 2.09, "in_the_perfect_crystal": {"+3/+1": 0.34, "+1/−1": 1.26}, "window": [0.77, 1.23], "at_the_core": "none found", "binding_eV_with_the_Fermi_level_at_the_window's_ends": [1.87, 2.79]}}, "by_place": {"about": "r²SCAN's binding at each unlike place that it relaxed, with the charge +1 there and in the perfect crystal. It leaves out 5 where the defect didn't hold that charge or the other dislocation changed, which may be lower.", "columns": ["x from the core's middle (Å)", "y", "the clean site's volume (% over the crystal's)", "nearest atoms", "binding (eV)"], "rows": [[0.9, -0.4, 2.0, "1 Al + 1 As at 2.18–2.29 Å from the defect's middle", 1.39], [-9.1, 9.6, 0.1, "4 Al at 2.35–2.42 Å from the defect's middle", -0.02, "between the dislocations"]]}, "structures_in_r²SCAN": {"about": "Of the main states. Atoms are given in Å from the middle of the defect, with z along the line, and at the core y normal to {111}. The crystal's nearest neighbours are 2.46 Å apart.", "clean_core": {"period_ang": 8.03, "in_8.03_ang_of_line": {"rings_of_3_4_5_or_7_atoms": {"5": 4, "7": 8}, "atoms_without_their_four_usual_neighbours": {"As bonded to 3 Al and 1 As": 4}}, "shortest_and_longest_bonds_ang": {"Al–As": [2.39, 2.56], "As–As": [2.51, 2.51]}, "least_and_greatest_bond_angle_deg": [94, 133]}, "at_the_core": {"ang_from_the_core's_middle": 1.0, "side": "level with its middle", "clean_site's_Voronoi_volume_percent_over_the_crystal's": 2.0, "clean_site's_neighbours": {"Al": 3, "As": 1}, "electron's_potential_energy_at_the_clean_site_over_the_far_atoms'_eV": -1.09, "nearest_atoms": "3 Al + 1 As at 2.03–2.35 Å from the defect's middle", "ang_off_its_site": 0.0, "host_atoms_that_moved_over_0.3_bonds": 0, "moment_added_to_the_cell_muB": 0.0, "charge_correction_eV": 0.06, "atoms": ["Al -0.77 0.84 1.68", "Al -0.14 0.55 -2.08", "Al -0.67 -1.95 -0.79", "As 1.92 0.18 1.34", "As 0.27 -3.03 1.29", "As -3.24 0.11 1.13", "Al 3.24 0.99 -0.64", "As 2.23 0.11 -2.69", "Al 2.54 -2.23 1.32", "As -0.61 3.31 1.36", "As -0.57 3.17 -2.54", "As 0.39 -3.22 -2.64", "As -1.17 -0.03 4.07", "Al -0.75 -2.43 3.45", "As -2.86 -3.12 -0.82", "As -1.31 -0.06 -4.13"]}, "in_the_perfect_crystal": {"nearest_atoms": "4 Al at 2.38–2.41 Å from the defect's middle", "ang_off_its_site": 0.0, "host_atoms_that_moved_over_0.3_bonds": 0, "moment_added_to_the_cell_muB": 0.0, "charge_correction_eV": 0.08, "atoms": ["Al 0.00 -2.37 0.00", "Al 2.25 0.79 0.00", "Al -1.13 0.80 -1.97", "Al -1.13 0.80 1.97", "As 2.28 3.25 0.00", "As -2.30 -3.23 0.00", "As 1.15 -3.23 1.99", "As 3.43 -0.01 1.99", "As 1.15 -3.23 -1.99", "As 3.43 -0.01 -2.00", "As -1.14 3.25 -1.98", "As -3.44 -0.01 -1.98", "As -1.14 3.25 1.98", "As -3.45 -0.01 1.98", "As 0.01 -0.01 -3.99", "As 0.01 -0.01 3.99"]}}, "run_times": ["r²SCAN relaxation of the host alone in the dipole's cell, with a search for lower electronic states, in our DFT code (576 atoms): 30 s on one H100.", "a search of a defect's sites and shapes, with the learned potential PET-MAD, 2 runs (576 atoms): 192 to 340 s each on 16 vCPUs (AMD EPYC, Intel Xeon).", "r²SCAN relaxation of the defect in the dipole's cell, with a search for lower electronic states, in our DFT code, 32 runs (575 atoms): 29 to 250 s each on one H100.", "relaxations with a learned potential, and not DFT, 21 runs (575 atoms): 6 to 14 s each on one shared H100.", "HSE06 single point of the defect in the dipole's cell, with a search for lower electronic states, in our DFT code, 4 runs (575 atoms): 48 to 58 s each on one H100.", "HSE06 single point of the host alone in the dipole's cell, with a search for lower electronic states, in our DFT code (576 atoms): 49 s on one H100.", "r²SCAN relaxation of carriers that the clean core traps, in the dipole's cell, with a search for lower electronic states, in our DFT code, 2 runs (576 atoms): 32 to 213 s each on one H100.", "HSE06 single point of carriers that the clean core traps, in the dipole's cell, with a search for lower electronic states, in our DFT code (576 atoms): 50 s on one H100.", "dielectric-dependent r²SCAN hybrid single point of the defect in the dipole's cell, with a search for lower electronic states, in our DFT code (575 atoms): 72 s on one H100.", "dielectric-dependent r²SCAN hybrid single point of the host alone in the dipole's cell, with a search for lower electronic states, in our DFT code (576 atoms): 77 s on one H100.", "r²SCAN relaxation of the host alone in the perfect supercell, with a search for lower electronic states, in our DFT code (576 atoms): 24 s on one H100.", "r²SCAN relaxation of the defect in the perfect supercell, with a search for lower electronic states, in our DFT code, 27 runs (575 atoms): 25 to 90 s each on one H100.", "HSE06 single point of the defect in the perfect supercell, with a search for lower electronic states, in our DFT code, 7 runs (575 atoms): 46 to 59 s each on one H100.", "HSE06 single point of the host alone in the perfect supercell, with a search for lower electronic states, in our DFT code (576 atoms): 50 s on one H100.", "dielectric-dependent r²SCAN hybrid single point of the defect in the perfect supercell, with a search for lower electronic states, in our DFT code (575 atoms): 68 s on one H100.", "dielectric-dependent r²SCAN hybrid single point of the host alone in the perfect supercell, with a search for lower electronic states, in our DFT code (576 atoms): 72 s on one H100."]}